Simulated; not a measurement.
{"material": "amorphous SiO₂/largely crystalline HfO₂ with an oxide layer of 50% Ge and 50% Mo", "family": "dipole layers between amorphous silica and largely crystalline hafnia", "design": {"dopant": "Mo", "codopant": "Ge", "share": 50}, "added_cations_1e14_per_cm2": {"Ge": 3.63, "Mo": 3.63}, "method": "Learned potentials made this structure. NEP89 quenched the two films, and PET-MAD relaxed them, and then, with every mass set to 25 u, melted the middle of the stack at 5000 K, held it at 3200 K for 4.5 ps, cooled it to 1400 K in 9 ps and then to 100 K, and relaxed it. r²SCAN at 500 eV (PAW, Γ point, dipole correction) then relaxed it for up to 12 steps, towards 0.12 eV/Å. Atoms tagged 0 stayed where the potentials put them, and those tagged 2 moved as one body. The undoped stacks' and crystalline oxides' values were calculated beforehand in the DFT code, with the same PAW files. A threshold shift is the vacuum step of a blank, which is the same stack with a layer of HfO₂, less this stack's.", "check_against_measurements": "This method missed its check: for six elements, differences between mean shifts were 0.32 V off, where 0.25 was allowed and predicting no change gives 0.44. That supports a large change's direction, and not its size. The other quantities are unchecked. No measured shift was compared for Ge. No measured shift was compared for Mo.", "limits": "There is no silicon channel, gate metal or fixed charge, and the layer was put at the interface by hand. The potentials have no explicit long-range electrostatics. PET-MAD's energies favour large dipoles more than r²SCAN's do, so it probably exaggerates differences between layers. The slab's free faces can set its gap. The melt's height is fixed by an assumed volume for each oxide, which the added thickness mostly repeats.", "note": "This is one small glass. Its step scatters from glass to glass by 0.6 to 1.2 V, depending on the layer, so only the mean of many is a prediction. A state's shares are as the DFT code divides it among the atoms, and another division would give other shares.", "zero_of_the_shifts": "The blank only adds HfO₂ to HfO₂, which should shift nothing, yet its vacuum step lies 0.26 ± 0.05 V from that of the stack with no layer, for an unknown cause. So the zero of these shifts is unsure by about that much, and those from the blank were mostly more negative than the measured ones.", "threshold_shift_of_all_cells_V": {"mean": -0.362, "standard_error": 0.067, "cells": 127, "mean_from_the_stack_with_no_layer": -0.097}, "r2SCAN": {"vacuum_step_hafnia_less_silica_eV": -1.653, "slab_gap_eV": 2.43, "highest_filled_state_shares": {"O": 0.95, "Si": 0.0, "Hf": 0.02, "Ge": 0.0, "Mo": 0.03}, "lowest_empty_state_shares": {"O": 0.38, "Si": 0.01, "Hf": 0.01, "Ge": 0.01, "Mo": 0.58}, "threshold_shift_V": 0.013, "largest_force_left_eV_per_angstrom": 0.117, "dopants": {"Ge": {"effective_coordination_number": 3.95, "oxygen_bond_angstrom": 1.747, "share_of_its_oxygens_on_Si": 0.33, "share_of_its_oxygens_on_Hf": 0.4}, "Mo": {"effective_coordination_number": 4.12, "oxygen_bond_angstrom": 1.805, "share_of_its_oxygens_on_Si": 0.11, "share_of_its_oxygens_on_Hf": 0.44}}, "Si_O_Si_bridges": 44, "oxygens_on_one_Si": 8, "O_O_bonds": 0}, "HSE06_on_that_structure": {"vacuum_step_hafnia_less_silica_eV": -1.785, "slab_gap_eV": 3.503}, "structure_from_the_learned_potentials": {"cell_angstrom": [10.5, 10.5, 30.0], "elements": "O O Si O Si O Si O O O O Si O Si O O Si O O O O O O Si O O O O Si O O O Si Si Si O O Si O O Si O Si O O Si Si O O Si O Si Si O Si Si O O O O O O O O O O O Si O O Si Si O O Hf Hf O O O Hf Hf O O O O Hf Hf O Hf O Hf Hf O O O O O O O Hf Hf O O O O O O O O O Hf Hf O O O Hf Hf O O Hf O Hf O O O O Hf O Hf Hf O Hf Hf O O O O O Hf O Hf O O O Ge Mo O Ge O O O O O O O Mo O Ge O O O O Ge O Mo O O O O O O Mo", "tags": "0000110011101101010100000011000010000101101100111010111101000110010010101112212211121221222121112122111121111221121212222122211122211222121212211111111111111111111111111111", "positions_angstrom": [[2.664, 7.051, 7.452], [5.564, 3.476, 7.923], [6.219, 0.589, 6.953], [2.446, 10.055, 8.863], [1.668, 5.249, 12.445], [0.18, 2.433, 15.319], [6.163, 3.412, 6.422], [1.375, 8.033, 5.419], [8.334, 10.279, 10.127], [6.906, 7.068, 10.136], [6.762, 9.229, 11.976], [8.824, 4.387, 7.24], [2.824, 6.279, 12.039], [6.103, 0.22, 12.012], [7.292, 1.156, 8.065], [9.444, 6.617, 9.621], [5.41, 6.345, 5.929], [3.886, 7.201, 9.775], [6.736, 7.254, 5.62], [0.322, 10.214, 9.967], [0.376, 8.959, 7.67], [8.032, 5.595, 7.92], [9.531, 3.603, 8.481], [0.558, 3.048, 8.503], [3.46, 4.846, 8.501], [6.916, 9.828, 6.218], [2.968, 8.919, 11.723], [7.11, 1.273, 12.748], [0.179, 8.973, 6.072], [4.008, 6.889, 5.235], [3.392, 2.081, 8.523], [5.607, 4.732, 5.605], [2.575, 2.818, 10.883], [7.649, 8.38, 6.41], [3.836, 6.4, 8.379], [9.908, 4.815, 6.1], [5.872, 1.86, 5.956], [9.646, 9.912, 10.99], [5.21, 6.528, 7.528], [1.222, 7.779, 9.889], [8.001, 2.535, 12.201], [7.77, 8.082, 8.021], [3.654, 7.462, 11.372], [9.727, 8.366, 11.491], [9.162, 8.438, 5.773], [3.307, 0.58, 7.901], [7.999, 6.82, 8.968], [1.811, 0.525, 13.61], [4.06, 3.384, 10.421], [0.934, 4.253, 5.994], [2.124, 3.718, 12.13], [4.21, 3.451, 8.787], [7.415, 1.049, 9.711], [5.973, 0.722, 10.442], [1.134, 9.187, 9.057], [6.64, 7.639, 11.638], [0.987, 2.714, 5.373], [2.666, 1.242, 11.186], [1.383, 4.032, 7.524], [1.86, 5.415, 5.361], [4.829, 0.07, 7.649], [1.268, 3.025, 9.922], [8.032, 2.331, 10.558], [2.594, 0.757, 6.446], [7.766, 3.491, 6.441], [7.657, 9.957, 20.72], [0.278, 0.039, 5.565], [2.464, 6.873, 5.832], [5.12, 7.307, 12.021], [0.528, 1.597, 7.754], [10.474, 7.128, 10.725], [1.073, 1.298, 6.224], [3.904, 8.483, 19.555], [2.236, 3.921, 19.717], [7.42, 5.332, 20.926], [2.477, 8.682, 24.344], [1.006, 8.685, 22.951], [2.442, 3.978, 16.692], [8.977, 8.693, 22.744], [2.478, 1.68, 24.344], [6.08, 8.659, 20.236], [10.33, 0.008, 21.1], [7.697, 7.432, 20.557], [1.331, 10.433, 24.765], [6.621, 8.704, 15.738], [2.478, 5.178, 24.342], [10.394, 3.431, 23.229], [0.135, 3.378, 21.132], [7.731, 5.183, 24.328], [3.776, 6.93, 24.714], [5.14, 6.932, 23.238], [4.442, 1.719, 20.302], [3.774, 10.431, 24.719], [2.316, 6.381, 20.855], [3.899, 2.167, 18.452], [9.155, 8.733, 18.462], [8.977, 1.682, 22.746], [5.112, 6.703, 16.961], [1.009, 5.18, 22.946], [5.138, 10.432, 23.241], [0.583, 5.308, 20.363], [9.742, 0.125, 14.777], [7.719, 2.965, 17.228], [9.941, 4.09, 17.27], [3.723, 8.686, 22.758], [8.0, 6.436, 16.922], [3.559, 6.016, 18.618], [0.874, 6.257, 18.626], [6.16, 5.689, 14.544], [6.253, 8.683, 22.945], [5.142, 3.431, 23.238], [7.878, 1.563, 20.726], [7.532, 3.406, 21.305], [6.255, 1.68, 22.952], [9.039, 5.099, 19.681], [10.396, 6.932, 23.227], [0.669, 1.672, 20.248], [9.028, 6.935, 24.696], [6.585, 10.43, 24.763], [7.73, 8.683, 24.33], [8.981, 5.184, 22.743], [2.794, 9.299, 20.905], [1.33, 3.432, 24.765], [9.026, 10.435, 24.707], [3.727, 1.679, 22.758], [6.26, 1.517, 19.698], [9.352, 8.68, 20.489], [2.486, 0.745, 20.475], [7.732, 1.681, 24.334], [10.392, 10.435, 23.231], [3.775, 3.428, 24.714], [9.471, 2.141, 17.246], [7.957, 4.766, 17.994], [6.255, 5.183, 22.944], [6.586, 3.436, 24.759], [1.333, 6.929, 24.76], [5.3, 6.773, 21.123], [9.026, 3.434, 24.7], [0.818, 4.481, 15.726], [3.727, 5.178, 22.758], [3.949, 5.334, 20.458], [1.009, 1.683, 22.949], [6.587, 6.934, 24.758], [8.279, 0.312, 16.942], [9.304, 6.72, 15.764], [2.324, 7.374, 18.615], [9.982, 0.345, 12.238], [3.031, 0.041, 12.374], [4.701, 0.266, 12.829], [0.42, 6.374, 16.112], [9.285, 1.715, 19.283], [4.861, 10.25, 21.125], [10.25, 6.979, 21.183], [6.569, 8.895, 18.32], [7.682, 6.844, 12.579], [5.51, 7.249, 15.429], [9.0, 5.45, 14.521], [7.543, 5.397, 13.531], [7.333, 3.983, 12.542], [1.038, 1.976, 18.235], [6.417, 5.036, 19.257], [0.371, 5.859, 11.634], [2.476, 3.078, 18.149], [9.121, 8.451, 15.754], [7.969, 9.11, 17.116], [9.414, 2.573, 13.032], [1.301, 8.68, 19.741], [4.098, 7.819, 14.684], [4.723, 3.528, 21.115], [2.366, 8.123, 17.12], [1.387, 5.119, 13.989], [0.048, 1.204, 13.818]]}, "structure_after_r2SCAN": {"cell_angstrom": [10.5, 10.5, 30.0], "elements": "O O Si O Si O Si O O O O Si O Si O O Si O O O O O O Si O O O O Si O O O Si Si Si O O Si O O Si O Si O O Si Si O O Si O Si Si O Si Si O O O O O O O O O O O Si O O Si Si O O Hf Hf O O O Hf Hf O O O O Hf Hf O Hf O Hf Hf O O O O O O O Hf Hf O O O O O O O O O Hf Hf O O O Hf Hf O O Hf O Hf O O O O Hf O Hf Hf O Hf Hf O O O O O Hf O Hf O O O Ge Mo O Ge O O O O O O O Mo O Ge O O O O Ge O Mo O O O O O O Mo", "tags": "0000110011101101010100000011000010000101101100111010111101000110010010101112212211121221222121112122111121111221121212222122211122211222121212211111111111111111111111111111", "positions_angstrom": [[2.664, 7.051, 7.452], [5.564, 3.476, 7.923], [6.219, 0.589, 6.953], [2.446, 10.055, 8.863], [1.665, 5.243, 12.541], [0.04, 2.254, 15.371], [6.163, 3.412, 6.422], [1.375, 8.033, 5.419], [8.335, 10.197, 10.046], [6.954, 7.085, 10.167], [6.807, 9.244, 12.01], [8.824, 4.387, 7.24], [2.843, 6.272, 12.147], [6.067, 0.199, 12.022], [7.292, 1.156, 8.065], [9.465, 6.564, 9.615], [5.41, 6.345, 5.929], [3.864, 7.157, 9.801], [6.736, 7.254, 5.62], [0.343, 10.189, 10.038], [0.376, 8.959, 7.67], [8.032, 5.595, 7.92], [9.531, 3.603, 8.481], [0.558, 3.048, 8.503], [3.46, 4.846, 8.501], [6.916, 9.828, 6.218], [2.905, 8.895, 11.692], [7.009, 1.296, 12.77], [0.179, 8.973, 6.072], [4.008, 6.889, 5.235], [3.392, 2.081, 8.523], [5.607, 4.732, 5.605], [2.573, 2.836, 10.9], [7.649, 8.38, 6.41], [3.836, 6.4, 8.379], [9.908, 4.815, 6.1], [5.872, 1.86, 5.956], [9.603, 9.858, 10.982], [5.21, 6.528, 7.528], [1.213, 7.762, 9.874], [7.975, 2.489, 12.204], [7.77, 8.082, 8.021], [3.634, 7.444, 11.398], [9.698, 8.313, 11.472], [9.162, 8.438, 5.773], [3.307, 0.58, 7.901], [8.019, 6.818, 8.972], [1.705, 0.422, 13.576], [4.059, 3.386, 10.421], [0.934, 4.253, 5.994], [2.127, 3.736, 12.147], [4.21, 3.451, 8.787], [7.415, 0.987, 9.703], [5.973, 0.668, 10.44], [1.13, 9.186, 9.068], [6.655, 7.659, 11.663], [0.987, 2.714, 5.373], [2.675, 1.261, 11.212], [1.383, 4.032, 7.524], [1.86, 5.415, 5.361], [4.829, 0.07, 7.649], [1.272, 3.027, 9.923], [8.059, 2.234, 10.573], [2.594, 0.757, 6.446], [7.766, 3.491, 6.441], [7.419, 9.668, 20.908], [0.278, 0.039, 5.565], [2.464, 6.873, 5.832], [5.118, 7.369, 12.017], [0.528, 1.597, 7.754], [10.485, 7.093, 10.725], [1.073, 1.298, 6.224], [3.693, 8.22, 19.733], [2.023, 3.687, 19.857], [7.214, 5.014, 21.064], [2.246, 8.383, 24.509], [0.775, 8.386, 23.115], [2.203, 3.76, 16.841], [8.746, 8.394, 22.908], [2.248, 1.381, 24.508], [5.842, 8.374, 20.399], [10.086, -0.278, 21.251], [7.455, 7.142, 20.693], [1.1, 10.134, 24.929], [6.346, 8.432, 15.929], [2.247, 4.879, 24.506], [10.163, 3.132, 23.393], [-0.066, 3.074, 21.286], [7.5, 4.885, 24.493], [3.545, 6.632, 24.878], [4.91, 6.634, 23.403], [4.218, 1.436, 20.448], [3.544, 10.132, 24.884], [2.085, 6.113, 21.028], [3.671, 1.932, 18.616], [8.903, 8.475, 18.617], [8.746, 1.384, 22.911], [4.73, 6.25, 16.821], [0.778, 4.882, 23.11], [4.908, 10.133, 23.405], [0.36, 5.025, 20.511], [9.666, -0.069, 14.824], [7.532, 2.696, 17.392], [9.752, 3.838, 17.334], [3.492, 8.387, 22.923], [7.77, 6.164, 17.013], [3.428, 5.79, 18.819], [0.697, 5.944, 18.765], [5.998, 5.574, 14.425], [6.022, 8.385, 23.109], [4.911, 3.133, 23.402], [7.665, 1.264, 20.857], [7.309, 3.098, 21.476], [6.024, 1.382, 23.116], [8.848, 4.806, 19.824], [10.165, 6.634, 23.391], [0.438, 1.373, 20.385], [8.797, 6.637, 24.861], [6.354, 10.132, 24.927], [7.499, 8.385, 24.494], [8.75, 4.886, 22.908], [2.568, 9.018, 21.069], [1.1, 3.134, 24.929], [8.795, 10.136, 24.871], [3.496, 1.38, 22.922], [6.038, 1.218, 19.853], [9.094, 8.385, 20.646], [2.26, 0.465, 20.612], [7.502, 1.382, 24.499], [10.162, 10.136, 23.396], [3.544, 3.129, 24.878], [9.281, 1.888, 17.357], [7.783, 4.509, 18.11], [6.024, 4.885, 23.108], [6.355, 3.137, 24.924], [1.102, 6.631, 24.924], [5.063, 6.473, 21.292], [8.795, 3.135, 24.864], [0.648, 4.296, 15.78], [3.496, 4.88, 22.922], [3.702, 5.043, 20.649], [0.778, 1.385, 23.114], [6.356, 6.636, 24.922], [8.054, 0.066, 17.066], [9.078, 6.515, 15.881], [2.129, 7.083, 18.775], [9.799, 0.273, 12.27], [2.973, 0.008, 12.361], [4.651, 0.185, 12.814], [0.19, 6.154, 16.247], [9.069, 1.429, 19.4], [4.629, 9.969, 21.299], [10.02, 6.692, 21.338], [6.324, 8.647, 18.492], [7.64, 6.84, 12.646], [5.248, 7.015, 15.422], [8.828, 5.312, 14.575], [7.441, 5.337, 13.49], [7.333, 3.97, 12.433], [0.819, 1.737, 18.378], [6.259, 4.749, 19.386], [0.4, 5.87, 11.687], [2.249, 2.837, 18.284], [8.868, 8.243, 15.896], [7.714, 8.873, 17.268], [9.344, 2.496, 13.104], [1.112, 8.397, 19.88], [3.884, 7.659, 14.654], [4.503, 3.23, 21.277], [2.203, 7.819, 17.277], [1.327, 5.028, 14.079], [-0.071, 1.052, 13.864]]}, "run_times": ["melt and quench of 2 cells with the learned potential PET-MAD, 64 runs (172 atoms): 2,213 to 8,244 s each on 4 vCPUs (AMD EPYC, Intel Xeon).", "r²SCAN relaxation, 128 runs (172 atoms): 115 to 1,035 s each on 16 vCPUs (AMD EPYC, Intel Xeon).", "HSE06 single point, 4 runs (172 atoms): 483 to 725 s each on 16 vCPUs (AMD EPYC, Intel Xeon)."]}